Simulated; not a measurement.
{"title": "Si dissolved in TiB₂", "series": ["Guests in TiB₂, between the sites", "Guests in TiB₂, on the B site", "Guests in TiB₂, on the Ti site", "Si in conducting borides, oxides and phosphides, between the sites", "Si in conducting borides, oxides and phosphides, on a metal's site", "Si in conducting borides, oxides and phosphides, on a non-metal's site"], "method": "Plane-wave PAW DFT in our DFT code, in a neutral periodic cell of the ideal crystal, of fixed size, at 0 K, with no zero-point energy or spin–orbit coupling. The learned potentials PET-MAD-S 1.6 and PET-OMat-S 1.0 proposed starting structures, and give none of the values. r²SCAN relaxed them with quicker settings: a 2×2×2 k-mesh, a smearing of 0.2 eV, coarser grids, larger cores for a host's late metals, and plane waves that fade out around 390 eV. r²SCAN's energies are single points at those structures, on a 6×6×5 mesh (interpolated from a coarser one) with that cutoff at 390 eV and a search for lower electronic and magnetic states, and are extrapolated from a smearing of 0.1 eV to none. PBEsol, RPBE and optB86b-vdW gave single points on the coarse mesh, with spin only where r²SCAN has moments and with those structures stretched to each one's own lattice, and take r²SCAN's correction for the mesh.", "definitions": "A solution energy is that of putting one guest atom in the crystal, and is positive where that costs energy. The guest comes from diamond-cubic Si. A removed host atom goes to a reservoir at either of two limits. Each is where the host meets that pure element (hexagonal close-packed Ti; α-rhombohedral B) or, if that comes first, where the other element's vacancies cost nothing. Each method has its own limits, which are named as in r²SCAN. These are outer bounds, which ignore antisites, the host's other compounds and any that the guest would form. A relaxation volume is by how much the defect would swell the crystal at a fixed shape (which the bulk modulus also assumes), from the cell's pressure. The strain energy is roughly what that swelling would take off the solution energy, and hasn't been taken off. A route's highest saddle includes the making of any vacancy, and so is its activation energy in equilibrium, along its easiest direction. Routes and sites that aren't listed aren't compared, and may be lower.", "known_errors": "These solution energies haven't been checked against measurements. Interstitials' barriers in compounds haven't been checked against measurements. In compounds, activation energies were on average 51% off the measured ones, and 9 of 10 were too high. That misses our mark for the values. In tests, a final mesh 1.6 times as dense moved 9 solution energies by 0.03 eV on average (0.9% of their size, and 0.06 eV at most). Cells of twice the size moved 15 solution energies by 0.05 eV on average (1.4% of their size, and 0.19 eV at most). VASP in our DFT code's place moved 9 solution energies by 0.01 eV on average (0.3% of their size, and 0.03 eV at most).", "doubts": ["Some of these results are doubtful; see the notes after them."], "host": {"name": "TiB₂", "structure": "AlB₂ type", "space_group": "P6/mmm (191)", "r²SCAN lattice constants, Å": [3.025, 3.025, 3.222], "r²SCAN bulk modulus, GPa": 263, "supercell": "192 sites, at least 12.1 Å from their images", "formation energy, eV per atom": {"r²SCAN": -1.12, "PBEsol": -1.13, "RPBE": -1.04, "optB86b-vdW": -1.1}, "r²SCAN mean Bader charges, e": {"Ti": 1.54, "B": -0.77}, "r²SCAN chemical potentials, in eV from the pure elements'": {"Ti-rich": {"Ti": 0.0, "B": -1.68}, "B-rich": {"Ti": -3.36, "B": 0.0}}}, "sites": {"on the Ti site": {"solution energy, eV": {"against pure Ti": {"r²SCAN": 6.37, "PBEsol": 5.86, "RPBE": 5.88, "optB86b-vdW": 6.06}, "Ti-rich": {"r²SCAN": 6.37, "PBEsol": 5.86, "RPBE": 5.88, "optB86b-vdW": 6.06}, "B-rich": {"r²SCAN": 3.0, "PBEsol": 2.47, "RPBE": 2.77, "optB86b-vdW": 2.77}}, "agreement": "r²SCAN, PBEsol, RPBE and optB86b-vdW put its value against pure Ti from 5.86 to 6.37 eV, a spread of 8% of r²SCAN's value.", "in r²SCAN": {"guest's nearest atoms' distances, Å": {"B": [2.37, 2.37, 2.37, 2.37, 2.37, 2.37, 2.37, 2.37, 2.37, 2.37, 2.37, 2.37], "Ti": [3.01, 3.01, 3.01, 3.01, 3.01, 3.01]}, "guest's Bader charge, e": 1.48, "guest's Bader volume, Å³": 8.6, "guest's moment, μB": 0.0, "relaxation volume, Å³": -2.2, "those distances in the perfect crystal, Å": {"B": [2.38, 2.38, 2.38, 2.38, 2.38, 2.38, 2.38, 2.38, 2.38, 2.38, 2.38, 2.38], "Ti": [3.02, 3.02, 3.02, 3.02, 3.02, 3.02]}, "guest's distance from the site, Å": 0.0, "largest move of a host atom, Å": 0.03, "strain energy of the fixed cell, eV": 0.0, "atoms around the guest (x y z from it, Å)": "B 0.00 1.73 1.62; B 1.50 0.87 1.62; B 1.50 0.87 -1.62; B 1.50 -0.87 1.62; B 0.00 1.73 -1.62; B 1.50 -0.87 -1.62; B -1.50 0.86 1.62; B -1.50 0.86 -1.62; B 0.00 -1.73 1.62; B -1.50 -0.87 1.62; B 0.00 -1.73 -1.62; B -1.50 -0.87 -1.62; Ti 1.50 2.61 0.00; Ti 3.01 0.00 0.00; Ti -1.51 2.61 0.00; Ti 1.50 -2.61 0.00; Ti -1.51 -2.61 0.00; Ti -3.01 0.00 0.00; Ti 0.00 0.00 3.25; Ti 0.00 0.00 -3.25"}}, "on the B site": {"solution energy, eV": {"against pure B": {"r²SCAN": 3.18, "PBEsol": 3.01, "RPBE": 3.02, "optB86b-vdW": 3.07}, "Ti-rich": {"r²SCAN": 1.5, "PBEsol": 1.31, "RPBE": 1.46, "optB86b-vdW": 1.43}, "B-rich": {"r²SCAN": 3.18, "PBEsol": 3.01, "RPBE": 3.02, "optB86b-vdW": 3.07}}, "agreement": "r²SCAN, PBEsol, RPBE and optB86b-vdW put its value against pure B from 3.01 to 3.18 eV, a spread of 5% of r²SCAN's value.", "in r²SCAN": {"guest's nearest atoms' distances, Å": {"B": [1.9, 1.9, 1.9], "Ti": [2.44, 2.44, 2.44, 2.44, 2.44, 2.44]}, "guest's Bader charge, e": 1.08, "guest's Bader volume, Å³": 8.3, "guest's moment, μB": 0.0, "relaxation volume, Å³": 9.2, "those distances in the perfect crystal, Å": {"B": [1.75, 1.75, 1.75]}, "guest's distance from the site, Å": 0.0, "largest move of a host atom, Å": 0.15, "strain energy of the fixed cell, eV": 0.04, "atoms around the guest (x y z from it, Å)": "B 1.64 0.95 0.00; B 0.00 -1.90 0.00; B -1.64 0.95 0.00; Ti 0.00 1.80 1.65; Ti 1.56 -0.90 1.65; Ti 1.56 -0.90 -1.65; Ti -1.56 -0.90 -1.65; Ti 0.00 1.80 -1.65; Ti -1.56 -0.90 1.65; B 3.06 0.00 0.00; B 1.53 -2.65 0.00; B 1.53 2.65 0.00; B -3.06 0.00 0.00; B -1.53 2.65 0.00; B -1.53 -2.65 0.00; B 0.00 0.00 -3.23; B 0.00 0.00 3.23"}}, "added, as an interstitial": {"solution energy, eV": {"r²SCAN": 8.54, "PBEsol": 8.18, "RPBE": 8.12, "optB86b-vdW": 8.22}, "agreement": "r²SCAN, PBEsol, RPBE and optB86b-vdW put it from 8.12 to 8.54 eV, a spread of 5% of r²SCAN's value.", "in r²SCAN": {"form": "The guest is on a site of B, 0.04 Å from its centre. An atom of B (2.0 Å from the guest) lies off the sites, 1.7 Å from an atom of B.", "guest's nearest atoms' distances, Å": {"B": [1.9, 1.91, 1.91, 1.99], "Ti": [2.42, 2.46, 2.46, 2.46]}, "guest's Bader charge, e": 1.53, "guest's Bader volume, Å³": 7.0, "guest's moment, μB": 0.0, "relaxation volume, Å³": 18.2, "atoms around the guest (x y z from it, Å)": "B 0.00 1.90 0.02; B -1.66 -0.94 0.05; B 1.66 -0.94 0.05; B 0.00 1.14 -1.63; Ti 0.00 -1.80 -1.61; Ti -1.56 0.89 1.68; Ti 1.56 0.89 1.68; Ti 0.00 -1.80 1.68; Ti -1.88 0.87 -1.58; Ti 1.88 0.86 -1.58; B -1.53 -2.65 0.04; B 1.53 -2.65 0.04; B 1.57 2.65 0.08; B -1.57 2.65 0.08; B -3.11 -0.01 0.10; B 3.11 -0.01 0.10; B 0.00 0.02 -3.13; B 0.00 0.00 3.26; B 0.00 -3.50 0.04", "strain energy of the fixed cell, eV": 0.17}}}, "compared": {"Ti-rich": {"lowest of these sites": {"r²SCAN": "B site", "PBEsol": "B site", "RPBE": "B site", "optB86b-vdW": "B site"}, "each route's highest saddle over the guest on its lowest site, eV": {"as an interstitial": {"r²SCAN": 10.22, "PBEsol": 9.97, "RPBE": 9.67, "optB86b-vdW": 9.82}, "by Ti vacancies": {"r²SCAN": 14.16, "PBEsol": 14.58, "RPBE": 13.23, "optB86b-vdW": 14.01}}, "lowest of these routes": {"r²SCAN": "as an interstitial", "PBEsol": "as an interstitial", "RPBE": "as an interstitial", "optB86b-vdW": "as an interstitial"}}, "B-rich": {"lowest of these sites": {"r²SCAN": "Ti site", "PBEsol": "Ti site", "RPBE": "Ti site", "optB86b-vdW": "Ti site"}, "each route's highest saddle over the guest on its lowest site, eV": {"as an interstitial": {"r²SCAN": 8.71, "PBEsol": 8.81, "RPBE": 8.36, "optB86b-vdW": 8.48}, "by Ti vacancies": {"r²SCAN": 5.92, "PBEsol": 6.64, "RPBE": 5.7, "optB86b-vdW": 6.08}}, "lowest of these routes": {"r²SCAN": "by Ti vacancies", "PBEsol": "by Ti vacancies", "RPBE": "by Ti vacancies", "optB86b-vdW": "by Ti vacancies"}}}, "notes_on_the_results": {"doubts": ["The route as an interstitial has doubts, which its own record lists.", "The route by Ti vacancies has doubts, which its own record lists."]}, "run_times": ["r²SCAN relaxation of the perfect supercell, in our DFT code (192 atoms): 76 s on 16 vCPUs (AMD EPYC).", "r²SCAN single points at the full cutoff, on the fine mesh with a search for lower electronic states, and on the coarse mesh, in our DFT code, 8 runs (192 to 193 atoms): 602 to 1,520 s each on 16 vCPUs (AMD EPYC, Intel Xeon).", "single points in PBEsol, RPBE, optB86b-vdW, in our DFT code, 4 runs (192 to 193 atoms): 147 to 1,424 s each on 8 vCPUs (AMD EPYC).", "relaxations of a reference crystal or molecule in each functional, in our DFT code, 8 runs (2 to 36 atoms): 5 to 49 s each on 8 vCPUs (AMD EPYC).", "a search for single sites' forms with the learned potential PET-OMat-S 1.0, which only proposes structures, 2 runs (192 atoms): 164 to 168 s each on 4 vCPUs (AMD EPYC).", "r²SCAN relaxations of one site, in our DFT code, 2 runs (192 atoms): 115 to 145 s each on 8 vCPUs (AMD EPYC).", "a search for forms and paths with the learned potential PET-OMat-S 1.0, which only proposes structures (193 atoms): 2,558 s on 8 vCPUs (AMD EPYC).", "a stretch of the search for the lowest path, which is many r²SCAN relaxations and elastic bands, in our DFT code, 5 runs (193 atoms): 2,180 to 4,672 s each on 16 vCPUs (AMD EPYC, Intel Xeon).", "single points in HSE06, in our DFT code (193 atoms): 51 s on one H100."]}